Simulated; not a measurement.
{"formula": "TaNb2Rh3", "space_group": "P4/mmm", "property": "Bader charges", "method": {"name": "r²SCAN, with Bader's analysis of the density", "program": "our DFT code", "known_error": "In our tests on over 100 crystals, our DFT code's and VASP's mean charges of an element differed by 0.01 e in the median, and by about 0.3 e at most, in perchlorates, where our DFT code's match a calculation with all the electrons."}, "notes": ["A Bader charge is not an oxidation state: in a salt it's usually smaller, and in an alloy it also counts how the atoms share the space.", "Our own script averages the atoms' charges, and gives any maximum of the density on a bond between two like atoms of a non-metal or metalloid to those atoms.", "Electrons between the atoms, as in an electride, count as an atom's unless the density has a maximum there.", "The values leave out spin–orbit coupling."], "values": {"mean_charges_e": {"Ta": 1.1, "Nb": 1.03, "Rh": -1.05}, "mean_basin_volumes_Å3": {"Ta": 13.6, "Nb": 13.7, "Rh": 17.6}}, "structure": {"cell": {"a": 2.852, "c": 11.528}, "sites": [["Ta", "1a", 0, 0, 0], ["Nb", "2g", 0, 0, 0.3336], ["Rh", "1d", 0.5, 0.5, 0.5], ["Rh", "2h", 0.5, 0.5, 0.1637]], "relaxed_in": "r²SCAN", "starting_structure": "a calculated one from the Alexandria database"}, "ground_state": {"method": "r²SCAN", "program": "our DFT code", "energy_above_hull_meV_per_atom": 29, "magnetic_order": "none"}, "run_times": {"this_property": ["Our DFT code, r²SCAN single point with Bader charges (6 atoms, 864 k-points): 15 s on 4 vCPUs (AMD EPYC)."]}}